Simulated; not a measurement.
{"formula": "K2Rh2USe6", "space_group": "C2/m", "property": "magnetic ground state among collinear orders", "method": {"name": "r²SCAN+rVV10", "program": "dft", "known_error": "On compounds of Ce, Yb and the actinides in our tests, it told rightly whether a magnet has a net moment or is an antiferromagnet in 29 of 41, and gave moments to 30 of 43 that have no magnetic order. Its competing phases and elements may have used any of our builds. Put on one zero, their energies agreed within 0.13 meV per atom in nine of ten, but about one magnetic run in fifty ended in another state."}, "notes": ["The moments are spins alone, and a site's is that within a sphere whose radius is about 0.4 of its atom's shortest bond.", "A label such as Se1 counts that element's sites, in the structure's order.", "The values with spin–orbit coupling rest on a further run, with no atom moved and the spins started along c. All the others leave it out. A small change in an actinide's spin doesn't show that the coupling matters little.", "A partly filled 5f shell has several states in r²SCAN, and a calculation can end in one that is up to 0.1 eV per atom above the lowest, with another gap and another ranking of the magnetic orders.", "The moments on uranium are the spins alone, without the orbital moment, which opposes the spin and is usually as large or larger. The real moments on uranium, and their order, may be quite different, or they may vanish.", "r²SCAN puts the filled 5f levels of uranium too high and the empty ones too low, so the real gap may be much wider than r²SCAN's.", "The ground state's band edges weren't searched for again with spin–orbit coupling, so its gap with that may be too wide. The ground state's two gaps alone don't show whether spin–orbit coupling has inverted the bands.", "With spin–orbit coupling a gap in r²SCAN+rVV10 is usually too narrow, unless the bands are inverted, so it needn't be nearer the real one than the gap without."], "caution": "Some of these results are doubtful; see the notes after them.", "values": {"magnetic_order": "antiferromagnetic", "kind_of_order_is_decided_in_this_method": true, "net_moment_μB_per_formula_unit": 0.0, "site_moments_μB": {"U": [1.87, -1.87], "Se1": [0.03, -0.03]}, "with_spin_orbit": {"sizes_of_spin_moments_μB": {"U": 1.72}}, "without_it_on_the_same_k_points": {"sizes_of_spin_moments_μB": {"U": 1.86}}, "list_of_orders": [{"order": "the ground state's order (spins opposed in all of the U–U pairs at 6.34 Å, half at 6.52 Å and all at 8.09 Å)", "energy_meV_per_magnetic_atom": -5.6}, {"order": "spins opposed in all of the U–U pairs at 6.34 Å, half at 6.52 Å and none at 8.09 Å", "energy_meV_per_magnetic_atom": -5.6}, {"order": "spins opposed in none of the U–U pairs at 6.34 Å, all at 6.52 Å and all at 8.09 Å", "energy_meV_per_magnetic_atom": -0.2}, {"order": "spins opposed in none of the U–U pairs at 6.34 Å, all at 6.52 Å and none at 8.09 Å", "energy_meV_per_magnetic_atom": -0.2}, {"order": "parallel spins", "energy_meV_per_magnetic_atom": 0}]}, "structure": {"cell": {"a": 6.34, "b": 11.391, "c": 8.094, "beta": 104.08}, "sites": [["K", "4g", 0, 0.1551, 0], ["Rh", "4h", 0, 0.3347, 0.5], ["U", "2c", 0, 0, 0.5], ["Se", "4i", 0.3141, 0, 0.3077], ["Se", "8j", 0.2387, 0.1846, 0.6884]], "relaxed_in": "r²SCAN+rVV10", "starting_structure": "a calculated one from the Alexandria database"}, "ground_state": {"method": "r²SCAN+rVV10", "program": "dft", "energy_above_hull_meV_per_atom": 42}, "notes_on_the_results": {"notes": ["By their coarse meshes of k-points, the list's energies can be several meV off.", "Spins are opposed in all of the U–U pairs at 6.34 Å and in half at 6.52 Å. The spins form alternating (1 1 −1) layers, 5.0 Å apart. With its spins parallel, the net moment is 2.00 μB per formula unit, which counts the spin outside the spheres too.", "This is the lowest state found from seven collinear starts. The list's distances and energies, per U, are from rougher runs with fewer k-points, on the structure relaxed from parallel spins. With the full k-points, and relaxed only where that promised a gain, this state lies 5.5 meV per U below parallel spins. Relaxing this order promised next to no gain, so its structure is the one to which the parallel start relaxed. The list leaves out further states, from 0.0 up."]}}